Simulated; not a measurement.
{"formula": "Hf3Ti3CoTe2", "space_group": "P-62m", "property": "magnetic ground state among collinear orders", "method": {"name": "r²SCAN", "program": "dft", "known_error": "On metals of V to Ni other than oxides and halides in our tests, it told rightly whether a magnet has a net moment or is an antiferromagnet in 82 of 96, made strong magnets' net moments 14% too large on average, and gave moments to 13 of 22 that have no magnetic order. Its competing phases and elements may have used any of our builds. Put on one zero, their energies agreed within 0.13 meV per atom in nine of ten, but about one magnetic run in fifty ended in another state."}, "notes": ["The moments are spins alone, and a site's is that within a sphere whose radius is about 0.4 of its atom's shortest bond.", "The values with spin–orbit coupling rest on a further run, with no atom moved and the spins started along c. All the others leave it out.", "Plain r²SCAN's moments in the antiferromagnetic metals that we tested were about right where the measured ones are large, but 1 to 2 μB too high where those are about 2 μB or less. Plain r²SCAN also gives moments, small or large, to many metals that have no magnetic order."], "caution": "Some of these results are doubtful; see the notes after them.", "values": {"magnetic_order": "antiferromagnetic", "kind_of_order_is_decided_in_this_method": false, "net_moment_μB_per_formula_unit": 0.0, "site_moments_μB": {"Co": [0.46, -0.46]}, "with_spin_orbit": {"sizes_of_spin_moments_μB": {"Co": 0.44}}, "without_it_on_the_same_k_points": {"sizes_of_spin_moments_μB": {"Co": 0.44}}, "list_of_orders": [{"order": "the ground state's order (spins opposed in all of the Co–Co pairs at 3.58 Å and 2/3 at 7.38 Å)", "energy_meV_per_magnetic_atom": -5.8}, {"order": "spins opposed in all of the Co–Co pairs at 3.58 Å and none at 7.38 Å", "energy_meV_per_magnetic_atom": -5.3}, {"order": "no moments", "energy_meV_per_magnetic_atom": 0}]}, "structure": {"cell": {"a": 7.375, "c": 3.578}, "sites": [["Hf", "3f", 0.3936, 0, 0], ["Ti", "3g", 0.7691, 0, 0.5], ["Co", "1a", 0, 0, 0], ["Te", "2d", "1/3", "2/3", 0.5]], "relaxed_in": "r²SCAN", "starting_structure": "a calculated one from the Open Quantum Materials Database"}, "ground_state": {"method": "r²SCAN", "program": "dft", "energy_above_hull_meV_per_atom": 24}, "notes_on_the_results": {"notes": ["By their coarse meshes of k-points, the list's energies can be several meV off.", "The magnetic order is undecided, since the lowest states are too close to rank with confidence. The values are for one of them. Spins are opposed in all of the Co–Co pairs at 3.58 Å. The spins form alternating (101) layers, 3.1 Å apart. DFT often gives a metal weak moments that the real one lacks, so this one's may not be real.", "This is the lowest state found from six collinear starts. The list's distances and energies, per Co, are from rougher runs with fewer k-points, on the structure relaxed from parallel spins. With the full k-points, and relaxed only where that promised a gain, this state lies 3.1 meV per Co below the state without moments. Relaxing this order promised next to no gain, so its structure is the one to which the parallel start relaxed."]}}